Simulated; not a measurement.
{"formula": "Sc2Ru3Si", "space_group": "P6_3/mmc", "property": "optical response and colour of a metal", "method": {"name": "r²SCAN", "program": "dft", "known_error": "In our tests on 21 metals, its reflectance near 633 nm missed the measured one by 4 percentage points in the median, but by 19 to 28 in copper, TiN and AuAl₂, and in an earlier test by 38 in VN."}, "notes": ["The spectrum is that of independent particles, without local fields or spin–orbit coupling. The free electrons' damping isn't calculated, but taken as 0.1 eV. The transitions between bands are smeared by 0.1 eV, and their lifetimes, which would smooth peaks and dips, are left out.", "A reflectance is a flat surface's at normal incidence, and the colour is that of its mirror reflection in daylight. They and ε are means over polarisations. The film is free-standing and has that mean ε, and the sunlight is AM1.5G. The sphere is far smaller than the wavelength, and a value for a range is a mean over photon energy.", "These are the figures of the magnetic order that is given, and can change much with that order. The plasma energy and colour can be far off if the moments are false.", "The lowest plasmon is taken as the first energy at which ε₁ rises through zero with an ε₂ under 2, or under 5 if that zero is sharp. The strongest peak of energy loss can lie far higher. Over 8 eV ε₁ often grazes zero, so the plasmon can be many eV wide, and another zero could have counted. Its energy hasn't been tested against measurement.", "The remaining notes are on the crystal's structure and ground state.", "r²SCAN can give a metal moments that are too large, or that the real one lacks, and can choose the wrong order."], "caution": "The crystal's structure or ground state is in some doubt; see the notes after the results.", "values": {"unscreened_plasma_energy_of_free_electrons_eV": 3.15, "polarisation_of_plasmon_and_onset": "none, as they are those of the mean ε", "lowest_plasmon_eV": 18.37, "interband_onset_eV": null, "reflectance_percent": {"450 nm": 59, "550 nm": 60, "633 nm": 59, "650 nm": 59}, "permittivity_at_633_nm": {"ε1": 0.14, "ε2": 26}, "interband_ε2": {"0.5 eV": 103, "0.75 eV": 61, "1 eV": 54, "1.25 eV": 44, "1.5 eV": 32, "2 eV": 26, "3 eV": 16, "5 eV": 7.7}, "colour_CIELAB": {"L*": 82, "a*": -1, "b*": 0, "C*": 1}, "sunlight_absorbed_by_an_opaque_piece_percent": 37, "daylight_through_a_10_nm_film_percent": 16, "width_of_hyperbolic_range_eV": 0.0, "absorption_of_a_small_sphere_in_water_um2_per_um3": {"400 to 700 nm": 12, "700 to 1350 nm": 4.0}, "mean_interband_ε2_from_800_to_2500_nm": 55}, "structure": {"cell": {"a": 5.287, "c": 7.846}, "sites": [["Sc", "4f", "1/3", "2/3", 0.0641], ["Ru", "6h", 0.8291, 0.6582, 0.25], ["Si", "2a", 0, 0, 0]], "relaxed_in": "r²SCAN", "starting_structure": "a calculated one from the Alexandria database"}, "ground_state": {"method": "r²SCAN", "program": "dft", "energy_above_hull_meV_per_atom": 69, "magnetic_order": "ferromagnetic", "kind_of_order_is_decided_in_this_method": false}, "notes_on_the_results": {"notes": ["The free electrons' plasma energy is 3.15 eV (3.1 across c and 3.2 along c). The mean ε₁ first rises through zero at 0.89 eV, but with an ε₂ of 57 that is too damped to count as a plasmon. The lowest zero that is sharp, or has little loss, is the plasmon at 18.37 eV.", "The mean ε₂ of the transitions between bands is already over 1 at 0.3 eV, the lowest energy that is looked at, so no onset is given. A clear window, in which it stays under 1 just above the plasmon, is looked for only where the plasmon lies under 5 eV.", "At 633 nm, by axis, ε is −3.9 + 26i across c and 8.3 + 28i along c. Depending on the polarisation, it reflects 61% across c and 55% along c, a contrast of 5 points by the unrounded values.", "The absorption of a small sphere of it in water has no strong, clear peak between 0.5 and 5 eV, but rises to 68 μm² per μm³ by 5 eV. The sphere's plasmon needs ε₁ near −3.5 and a small ε₂.", "From 1.43 eV to 2.29 eV, ε₁ is negative for one polarisation and positive for another, and that is the widest of several such stretches. But to count as hyperbolic it has to be larger in size than ε₂ in both, and no such range is 0.05 eV wide. Within that stretch it comes nearest at 2.08 eV, where ε is −4.2 + 24i across c and 11 + 32i along c.", "The remaining notes are on the crystal's structure and ground state.", "The magnetic order is undecided, since the lowest states are too close to rank with confidence.", "The ground state leaves out spin–orbit coupling, which is strong on Ru, and can change or remove the moments, and with them the order and any gap."]}, "run_times": {"this_property": ["r²SCAN single point with independent-particle optics (12 atoms, 800 k-points, 185 bands, k·p interpolation between the k-points, spin-polarised): 57 s on 16 vCPUs (AMD EPYC)."]}}